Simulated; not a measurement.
{"formula": "CH6MnN10", "space_group": "P2_1/c", "property": "effective masses", "method": {"name": "r²SCAN+rVV10 without spin–orbit coupling or phonons, as the bare bands' conductivity masses, averaged over each edge's carriers at 300 K", "program": "The DFT code and BoltzTraP2 26.3.1", "known_error": "We have no test on magnets or on bands as narrow as its holes', whose masses depend strongly on the functional, and whose real carriers often hop as small polarons."}, "notes": ["A carrier's mass is the harmonic mean over directions.", "The distance to the next band is the least at one k-point, among the states within 0.1 eV of the edge.", "The moments are held in their order, which a real crystal may have lost at 300 K. Another order, even of nearly the same energy, can halve or double a heavy mass.", "Coordinates of k are in the reciprocal axes of the conventional cell.", "The remaining notes are on the crystal's structure and ground state.", "r²SCAN makes azides too stable beside N₂. So an azide can seem stable though the real one would release energy by giving off N₂.", "Without a U, the gap in r²SCAN+rVV10 of a compound with moments on an open d shell can be several times too narrow.", "r²SCAN+rVV10 can choose the wrong magnetic order, or give one to a crystal that really has none."], "caution": "Some of these results are doubtful; see the notes after them.", "values": {"electron_mass_mₑ": 2.5, "electron_masses_by_direction_mₑ": {"at 5° from c": 1.7, "at 5° from the normal to the bc plane": 2.8, "along b": 4.3}, "electron_density_of_states_mass_mₑ": 3.5, "effective_density_of_conduction_states_at_300_K_per_cm3": 1.7e+20, "conduction_bottom_at": "near k = (0.43, 0.39, 0.02)", "distance_to_the_next_conduction_band_of_its_spin_eV": 0.0, "hole_mass_mₑ": 5.4, "hole_masses_by_direction_mₑ": {"at 5° from c": 2.2, "at 5° from the normal to the bc plane": 16, "along b": 29}, "hole_density_of_states_mass_mₑ": 7.8, "effective_density_of_valence_states_at_300_K_per_cm3": 5.5e+20, "valence_top_at": "near k = (0.04, 0.3, −0.44)", "distance_to_the_next_valence_band_of_its_spin_eV": 0.0}, "structure": {"cell": {"a": 8.789, "b": 7.275, "c": 12.279, "beta": 103.11}, "sites": [["Mn", "4e", 0.2286, 0.2438, 0.1775], ["C", "4e", 0.3045, 0.7146, 0.9491], ["N", "4e", 0.0205, 0.0894, 0.1918], ["N", "4e", 0.0266, 0.54, 0.2312], ["N", "4e", 0.0746, 0.0134, 0.655], ["N", "4e", 0.1626, 0.197, 0.0007], ["N", "4e", 0.1916, 0.7373, 0.5179], ["N", "4e", 0.23, 0.21, 0.9288], ["N", "4e", 0.2978, 0.2208, 0.857], ["N", "4e", 0.3673, 0.5049, 0.692], ["N", "4e", 0.4202, 0.0802, 0.6615], ["N", "4e", 0.4743, 0.543, 0.7651], ["H", "4e", 0.0975, 0.6687, 0.4706], ["H", "4e", 0.1495, 0.6491, 0.0522], ["H", "4e", 0.2454, 0.6532, 0.5835], ["H", "4e", 0.2476, 0.6243, 0.8815], ["H", "4e", 0.3424, 0.6595, 0.4152], ["H", "4e", 0.4041, 0.6459, 0.0019]], "relaxed_in": "r²SCAN+rVV10", "starting_structure": "a measured one from the Crystallography Open Database"}, "ground_state": {"method": "r²SCAN+rVV10", "program": "dft", "energy_above_hull_meV_per_atom": 301, "magnetic_order": "antiferromagnetic"}, "notes_on_the_results": {"notes": ["HSE06 puts the conduction bottom at Γ, so the electrons' masses may differ from these.", "The remaining notes are on the crystal's structure and ground state.", "Its volume ends 7% smaller than in the measured structure from which it began."]}, "run_times": {"this_property": ["r²SCAN+rVV10 single point with band energies, 6 runs (72 atoms, 60 k-points, spin-polarised): from 44 s (bands at 2 k-points) to 4.0 min (bands at 320 k-points) on 16 vCPUs (AMD EPYC), summing to 15 min.", "BoltzTraP2, band interpolation and Boltzmann transport (72 atoms, 24 bands, 549 irreducible k-points): 7 s on 4 vCPUs (Intel Xeon).", "Together these used 3.9 vCPU-hours."]}}